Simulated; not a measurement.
{"formula": "La4Ru2In5", "space_group": "P2/m", "property": "plasma frequency and Fermi velocity", "method": {"name": "r²SCAN", "program": "The DFT code and BoltzTraP2 26.3.1", "known_error": "In our tests on 28 metals, its plasma frequencies missed the measured ones by 13% in the median and were mostly too high, most of all in the magnets Fe and FeSn, at 1.7 and 2.6 times the measured."}, "notes": ["BoltzTraP2 interpolated the bands from 3861 irreducible k-points. The sums over the Fermi surface are at 300 K, without spin–orbit coupling. The plasma frequency is Drude's, unscreened. All electrons are taken to have one mean free path λ, which isn't calculated. Correlations that make electrons heavier are left out."], "structure": {"cell": {"a": 7.89, "b": 3.904, "c": 9.76, "beta": 93.24}, "sites": [["La", "2m", 0.2875, 0, 0.5525], ["La", "2m", 0.3311, 0, 0.156], ["Ru", "2n", 0.4172, 0.5, 0.3483], ["In", "1b", 0, 0.5, 0], ["In", "2n", 0.0485, 0.5, 0.3243], ["In", "2n", 0.3137, 0.5, 0.8413]], "relaxed_in": "r²SCAN", "starting_structure": "a calculated one from the Alexandria database"}, "values": {"plasma_frequency_eV": 3.16, "rms_fermi_velocity_1e5_m_per_s": 3.9, "resistivity_times_mean_free_path_1e-16_ohm_m2": 21.0, "lowest_plasma_frequency_eV": 2.64, "highest_plasma_frequency_eV": 3.81, "resistivity_times_mean_free_path_along_best_axis_1e-16_ohm_m2": 15.7, "resistivity_times_mean_free_path_along_worst_axis_1e-16_ohm_m2": 28.0}, "ground_state": {"method": "r²SCAN", "program": "dft", "energy_above_hull_meV_per_atom": 114, "magnetic_order": "none"}, "notes_on_the_results": {"notes": ["The plasma frequency is 3.81 eV along b, 2.90 at 14° from [10−1] and 2.64 at 23° from the normal to the bc plane, with a root mean square of 3.16. On their own k-mesh, these sums have 0.69 states per eV and atom at the Fermi level.", "The resistivity times λ is 15.7 × 10⁻¹⁶ Ω m² along b, 23.2 at 14° from [10−1] and 28.0 at 24° from the normal to the bc plane, with a harmonic mean of 21.0."]}, "run_times": {"this_property": ["r²SCAN single point with band energies, 11 runs (11 atoms, 150 k-points): from 14 s (bands at 74 k-points) to 2.9 min (bands at 1,287 k-points) on 16 vCPUs, summing to 8.4 min.", "BoltzTraP2, band interpolation and Boltzmann transport, 4 runs (11 atoms, 9 bands): from 4 s (74 irreducible k-points) to 10 s (1,386 irreducible k-points) on 4 vCPUs (Intel Xeon), summing to 24 s.", "BoltzTraP2, band interpolation and Boltzmann transport (11 atoms, 9 bands, 3,861 irreducible k-points): 37 s on 32 vCPUs (Intel Xeon).", "Together these used 2.6 vCPU-hours."]}}